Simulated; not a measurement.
{"formula": "Cu2GeTe2.267S0.733", "space_group": "Imm2", "property": "random alloy", "of": {"alloy": "Cu2Ge(Te1-xSx)3", "x": 0.244}, "method": {"name": "r²SCAN+rVV10 on a special quasirandom cell of 90 atoms, at 0 K and without the entropy of mixing", "program": "The DFT code, and icet 4.0 for the arrangement", "known_error": "We have no test on such alloys, and in our tests on eight alloys of two metals, the mixing energy missed the measured or fitted one by 17 meV per atom on average, and by 48 in Cu–Au."}, "notes": ["Neither end member was found to have moments, and the cell was calculated without spin.", "The distances are means over each shared site's 4 nearest atoms.", "S is spread evenly over 2 kinds of site, though real atoms may prefer one.", "The formation energy is relative to fcc Cu, diamond Ge, trigonal Te and orthorhombic S₈."], "values": {"mixing_energy_meV_per_atom": 28.7, "interaction_parameter_eV_per_shared_site": 0.31, "formation_energy_eV_per_atom": -0.145, "density_g_per_cm3": 5.87, "volume_Å3_per_atom": 24.15, "volume_above_vegards_law_percent": 0.0, "mean_nearest_neighbour_distances_Å": {"Cu–Te": 2.55, "Cu–S": 2.29, "Ge–Te": 2.64, "Ge–S": 2.35}}, "structure": {"cell": {"a": 4.152, "b": 12.21, "c": 5.717}, "sites": [["Cu", "4d", 0, 0.3327, 0], ["Ge", "2a", 0, 0, 0.0209], [{"Te": 0.756, "S": 0.244}, "2b", 0, 0.5, 0.2463], [{"Te": 0.756, "S": 0.244}, "4d", 0, 0.1717, 0.2654]], "relaxed_in": "r²SCAN+rVV10", "starting_structure": "one between the relaxed Cu2GeTe3 and Cu2GeS3, both begun in the structure of Cu2GeTe3, which is a calculated one from the Materials Project"}, "ground_state": {"method": "r²SCAN+rVV10", "program": "dft", "energy_above_hull_meV_per_atom": 44}, "notes_on_the_results": {"notes": ["Among measured and predicted phases the hull is of Cu3GeTe4 (I-42m), Cu5Ge2S7 (C2) and GeTe (R-3m), and lies 15 meV per atom below the end members in this structure, from which the mixing energy is taken.", "The mixing energy takes the end members on the cell's own k-points, and would be 28.6 meV per atom with them on their usual meshes. In our tests on small cells of metals, the k-points left errors of up to 4 meV per atom in the mixing energy.", "The structure is the supercell's average, in Cu2GeTe3's symmetry, and the atoms lie up to 0.47 Å from its sites. A learned potential took the relaxation's first steps, and DFT finished it."]}, "run_times": {"this_property": ["r²SCAN+rVV10 single point, 5 runs (6 atoms): from 8 s (192 k-points, light settings) to 68 s (560 k-points) on 4 vCPUs, summing to 2.2 min.", "r²SCAN+rVV10 relaxation (6 atoms, 240 k-points, 5 steps): 16 s on 4 vCPUs (AMD EPYC 9R45).", "r²SCAN+rVV10 single point with band energies, 3 runs (6 atoms, 320 k-points): from 16 s (bands at 19 k-points) to 39 s (bands at 233 k-points) on 4 vCPUs (Intel Xeon), summing to 73 s.", "r²SCAN+rVV10 single point with band energies (6 atoms, 320 k-points, bands at 712 k-points): 4 s on one H100 GPU.", "r²SCAN+rVV10 single point with density of states (6 atoms, 135 k-points, 1,080-point k-mesh for the density of states): 29 s on 4 vCPUs (Intel Xeon 6975P-C).", "r²SCAN+rVV10+SOC single point with density of states (6 atoms, 135 k-points, 1,080-point k-mesh for the density of states): 1.7 min on 4 vCPUs (Intel Xeon 6975P-C).", "r²SCAN+rVV10+SOC single point with band energies (6 atoms, 135 k-points, bands at 11 k-points): 41 s on 4 vCPUs (Intel Xeon 6975P-C).", "The learned potential PET-MAD, first guess at the structure, which DFT may not use (6 atoms): 13 s on 4 vCPUs (AMD EPYC).", "r²SCAN+rVV10 single point, 7 runs (6 atoms): from 7 s (120 k-points) to 24 s (960 k-points) on 4 vCPUs (AMD EPYC), summing to 90 s.", "r²SCAN+rVV10 single point, 3 runs: from 12 s (6 atoms, 720 k-points) to 5.0 min (90 atoms, 48 k-points) on 16 vCPUs (AMD EPYC), summing to 5.7 min.", "r²SCAN+rVV10 relaxation, 2 runs: 12 s (6 atoms, 360 k-points, 6 steps) and 5.1 min (90 atoms, 2×2×2 k-mesh, 11 steps) on 16 vCPUs (AMD EPYC).", "r²SCAN+rVV10 single point with band energies, 2 runs (6 atoms, 432 k-points): 12 s (bands at 328 k-points) and 16 s (bands at 1,175 k-points) on 16 vCPUs (AMD EPYC).", "r²SCAN+rVV10 single point with band energies, 2 runs (6 atoms): 4 s (15 k-points, bands at 4 k-points) and 8 s (432 k-points, bands at 12 k-points) on 4 vCPUs (AMD EPYC).", "The learned potential PET-MAD, relaxations of the shaken end members, with the choice of their supercell (90 atoms): 44 s on 4 vCPUs (Intel Xeon).", "HSE06 single point with band energies, 3 runs (6 atoms, bands at 4 k-points): from 13 s (15 k-points) to 34 s (135 k-points) on 16 vCPUs (AMD EPYC), summing to 64 s.", "icet and the learned potential PET-MAD, search for a special quasirandom structure, and its relaxation to start DFT from (90 atoms): 45 s on 4 vCPUs (Intel Xeon).", "r²SCAN+rVV10+SOC single point with band energies (6 atoms, 15 k-points, bands at 4 k-points): 8 s on 4 vCPUs (AMD EPYC).", "Together these used 4.0 vCPU-hours and 4 s of an H100.", "Of these, the runs added for a random alloy's supercell (methods run: r²SCAN+rVV10, a learned potential, HSE06, r²SCAN+rVV10+SOC) used 3.8 vCPU-hours and 4 s of an H100.", "A calculation may also rest on runs that weren't added for it.", "Its runs, timed or not, include those on its pure end members."]}}